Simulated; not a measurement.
{"formula": "C4H2N3S2", "space_group": "P-1", "property": "band gap", "method": {"name": "HSE06, without phonons or spin–orbit coupling, but for the values that name the coupling", "program": "dft", "known_error": ""}, "notes": ["Coordinates of k are in the reciprocal axes of the conventional cell."], "values": {"band_gap_eV": 0.92, "gap_type": "indirect", "valence_top_at": "zone-boundary point k = (0.5, 0.5, 0.5)", "conduction_bottom_at": "zone-boundary point k = (0.5, 0, 0)", "least_direct_gap_eV": 0.99, "least_direct_gap_at": "zone-boundary point k = (0.5, 0, 0)", "band_gap_with_spin_orbit_eV": 0.92}, "structure": {"cell": {"a": 6.734, "b": 7.814, "c": 11.252, "alpha": 68.41, "beta": 75.68, "gamma": 76.62}, "sites": [["C", "2i", 0.1845, 0.2264, 0.2283], ["C", "2i", 0.2042, 0.143, 0.3607], ["C", "2i", 0.2248, 0.105, 0.7442], ["C", "2i", 0.2368, 0.0205, 0.8752], ["C", "2i", 0.2548, 0.9426, 0.205], ["C", "2i", 0.2734, 0.8604, 0.3352], ["C", "2i", 0.3003, 0.8237, 0.7159], ["C", "2i", 0.3135, 0.7377, 0.8493], ["H", "2i", 0.1886, 0.2552, 0.7028], ["H", "2i", 0.2109, 0.1033, 0.9385], ["H", "2i", 0.2768, 0.858, 0.1435], ["H", "2i", 0.3097, 0.7104, 0.3761], ["N", "2i", 0.1275, 0.4959, 0.3172], ["N", "2i", 0.2082, 0.1273, 0.1504], ["N", "2i", 0.2476, 0.9596, 0.4138], ["N", "2i", 0.2551, 0.007, 0.6639], ["N", "2i", 0.2804, 0.8352, 0.9292], ["N", "2i", 0.4039, 0.4726, 0.7525], ["S", "2i", 0.1346, 0.4676, 0.1788], ["S", "2i", 0.1726, 0.3043, 0.4393], ["S", "2i", 0.3563, 0.6655, 0.6318], ["S", "2i", 0.3848, 0.4972, 0.8936]], "relaxed_in": "r²SCAN+rVV10", "starting_structure": "a measured one from the Crystallography Open Database"}, "ground_state": {"method": "r²SCAN+rVV10", "program": "dft", "energy_above_hull_meV_per_atom": 373, "band_gap_eV": 0.61, "magnetic_order": "none"}, "notes_on_the_results": {"notes": ["Spin–orbit coupling doesn't change the gap in r²SCAN on this structure, and so is taken not to change HSE06's.", "The remaining notes are on the crystal's structure and ground state.", "Its volume ends 7% smaller than in the measured structure from which it began. The calculation leaves out thermal and zero-point expansion."]}, "run_times": {"this_property": ["HSE06 single point with band energies (44 atoms, 30 k-points, bands at 6 k-points): 62 s on 32 vCPUs (Intel Xeon).", "r²SCAN single point, 2 runs (44 atoms): 5 s (18 k-points) and 11 s (72 k-points) on 16 vCPUs (AMD EPYC).", "r²SCAN single point with band energies, 2 runs (44 atoms, 60 k-points): 10 s (bands at 29 k-points) and 48 s (bands at 154 k-points) on 16 vCPUs.", "r²SCAN+SOC single point with band energies (44 atoms, 36 k-points, with a search for the band edges over many further k-points): 30 s on 16 vCPUs (AMD EPYC).", "Together these used 61 vCPU-minutes.", "Of these, the runs added for a study of the band edges with spin–orbit coupling (methods run: r²SCAN, r²SCAN+SOC) used 28 vCPU-minutes.", "A calculation may also rest on runs that weren't added for it."]}}